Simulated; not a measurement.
{"formula": "CoGe", "space_group": "C2/m", "property": "Raman spectrum", "method": {"name": "harmonic modes at Γ, from force constants by perturbation theory in r²SCAN", "program": "The DFT code, with our own scripts for the modes and their symmetries", "known_error": "In our tests on 8 metals, half of 23 measured Raman lines were met within 2.1%, but three were 13 to 15% off."}, "notes": ["Only a few kinds of bond are examined in naming a mode's motion, so it may also stretch others.", "The lines' areas aren't calculated.", "The k-points can move a metal's low modes far: in our tests a denser mesh raised one by half in one metal, and made a large imaginary one real in another.", "The remaining notes are on the crystal's structure and ground state.", "r²SCAN puts the magnetic metals Cr, Fe and Co too low in energy beside many of their compounds, so one that has been made can seem unstable, most of all where that element is among its competing phases."], "caution": "Some of these results are doubtful; see the notes after them.", "structure": {"cell": {"a": 11.608, "b": 3.715, "c": 4.873, "beta": 99.31}, "sites": [["Co", "2a", 0, 0, 0], ["Co", "2c", 0, 0, 0.5], ["Co", "4i", 0.1955, 0, 0.3253], ["Ge", "4i", 0.1838, 0, 0.8179], ["Ge", "4i", 0.4312, 0, 0.7197]], "relaxed_in": "r²SCAN", "starting_structure": "a calculated one from the Materials Project"}, "values": {"lines_allowed_by_symmetry": 9, "strongest_line_cm-1": null, "strongest_line_percent_of_area": null, "strongest_line_efficiency_1e-9_per_cm_per_sr": null, "total_efficiency_1e-9_per_cm_per_sr": null, "lines": [{"frequency_cm-1": 138, "symmetry": "Ag", "kinetic_energy_and_motion": "Ge 88%"}, {"frequency_cm-1": 143, "symmetry": "Bg", "kinetic_energy_and_motion": "Ge 94%"}, {"frequency_cm-1": 167, "symmetry": "Ag", "kinetic_energy_and_motion": "Ge 75%, Co 25%"}, {"frequency_cm-1": 192, "symmetry": "Bg", "kinetic_energy_and_motion": "Co 68%, Ge 32%"}, {"frequency_cm-1": 201, "symmetry": "Ag", "kinetic_energy_and_motion": "Ge 91%"}, {"frequency_cm-1": 214, "symmetry": "Ag", "kinetic_energy_and_motion": "Ge 93%"}, {"frequency_cm-1": 240, "symmetry": "Ag", "kinetic_energy_and_motion": "Co 71%, Ge 29%; stretches Co–Ge"}, {"frequency_cm-1": 265, "symmetry": "Ag", "kinetic_energy_and_motion": "Co 76%, Ge 24%; stretches Co–Ge"}, {"frequency_cm-1": 298, "symmetry": "Bg", "kinetic_energy_and_motion": "Ge 75%, Co 25%; stretches Co–Ge"}], "optical_modes_by_where_symmetry_allows_them": {"Raman": "6Ag + 3Bg", "infrared": "4Au + 8Bu"}}, "ground_state": {"method": "r²SCAN", "program": "dft", "energy_above_hull_meV_per_atom": 58, "magnetic_order": "none"}, "notes_on_the_results": {"notes": ["In r²SCAN the crystal has no gap, so any laser would be in resonance.", "A separate calculation of its harmonic spectrum, by frozen waves, found no imaginary mode at its own wavevectors.", "The remaining notes are on the crystal's structure and ground state.", "The crystal lies 58 meV per atom above another structure of this formula, one built by analogy with a form of NiGe, in space group Pnma."]}, "run_times": {"this_property": ["r²SCAN DFPT Γ-point phonons with their ground state (8 atoms, 972 k-points): 35 min on 16 vCPUs (AMD EPYC)."]}}